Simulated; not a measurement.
{"formula": "Tl3PaSe4", "space_group": "Cmmm", "property": "band gap", "method": {"name": "HSE06, without phonons or spin–orbit coupling, but for the values that name the coupling", "program": "dft", "known_error": "In our three tests on gaps that end in an empty f level, HSE06 without spin–orbit coupling lay 0 to 1.1 eV above the measured optical gap."}, "notes": ["The change that spin–orbit coupling makes to the gap is from HSE06 made self-consistent with it.", "Coordinates of k are in the reciprocal axes of the conventional cell.", "The remaining notes are on the crystal's structure and ground state.", "Few compounds of Pa have been made, so a missing competing phase is likelier than usual.", "The ground state's two gaps alone don't show whether spin–orbit coupling has inverted the bands."], "values": {"band_gap_eV": 0.89, "gap_type": "indirect", "valence_top_at": "zone-boundary point k = (0, 1, 0)", "conduction_bottom_at": "zone-boundary point k = (0, 1, 0.5)", "least_direct_gap_eV": 1.33, "least_direct_gap_at": "zone-boundary point k = (0, 0, 0.5)", "band_gap_with_spin_orbit_eV": 0.68, "least_direct_gap_with_spin_orbit_eV": 1.03}, "structure": {"cell": {"a": 9.202, "b": 12.583, "c": 4.26}, "sites": [["Tl", "2a", 0, 0, 0], ["Tl", "4f", 0.25, 0.25, 0.5], ["Pa", "2b", 0.5, 0, 0], ["Se", "4h", 0.2923, 0, 0.5], ["Se", "4i", 0, 0.2864, 0]], "relaxed_in": "r²SCAN+rVV10", "starting_structure": "a calculated one from the Alexandria database"}, "ground_state": {"method": "r²SCAN+rVV10", "program": "dft", "energy_above_hull_meV_per_atom": 0, "band_gap_eV": 0.37, "band_gap_with_spin_orbit_eV": 0.16, "magnetic_order": "none"}, "run_times": {"this_property": ["HSE06 single point with band energies, 2 runs (8 atoms, bands at 6 k-points): 60 s (45 k-points) and 2.9 min (105 k-points) on 16 vCPUs (AMD EPYC).", "HSE06 single point, 2 runs (8 atoms): 25 s (45 k-points) and 2.1 min (105 k-points) on 16 vCPUs (AMD EPYC).", "HSE06+SOC single point with band energies (8 atoms, 45 k-points, bands at 3 k-points): 6.8 min on 32 vCPUs (Intel Xeon).", "Together these used 5.3 vCPU-hours."]}}